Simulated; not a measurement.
{"film": "amorphous InGaZnO₄ (cooled at 270 K/ps)", "defect": "one added H", "method": "Plane-wave PAW DFT in VASP 6.6.1, with the potentials In_d, Ga_d_GW, Zn, O and H, at 450 eV, in a periodic amorphous cell of about 72 metal atoms, made self-consistent at the one k-point (¼, ¼, ¼). Each run begins with a rough one in PBEsol, which in a charged cell gives a BRMIX warning, as it starts from neutral atoms. Every run is a single point at a structure that r²SCAN relaxed in our DFT code, in a cell that a learned potential had quenched. A defect's structure is a minimum from a search about one site. It needn't be the lowest there, nor its charge the stable one. The cell has one defect for about 100 O, and a uniform background cancels any charge. Its O are matched to the perfect film's by the least movement, which also names any vacant site, and a distance from the defect is from the nearest of that site and its H. r²SCAN and LAK are meta-GGAs, and HSE06 is a screened hybrid. A quadrupole coupling, as NMR sees it, is C_Q = eQV_zz/h, where V_zz is the largest principal value in size of the electric field gradient at the nucleus, with the atoms at rest and no spin. η is that tensor's asymmetry, from 0 to 1, and near 1 the sign of C_Q means little. Q is 2.85783 for ²H, −25.58 for ¹⁷O, 772 for ¹¹⁵In, 107 for ⁷¹Ga and 122 for ⁶⁷Zn, in mb (Pyykkö, Mol. Phys. 116, 1328, 2018), the last good to 8%. The cores are frozen, so their polarisation is left out. The atoms described are any H, any hydroxyl's O, the nearest metal to any H on metal and, where electrons are trapped, the nearby metal or pair of metals whose spheres gain most s electrons in r²SCAN. Beside an H, those must also match the metals that hold the electrons in our DFT code. If that leaves no O or no metal, the most changed one is added, which is that within 4 Å whose 1s level the defect moves most, up or down. In, Ga and Zn count as bonded to O within 2.65, 2.35 and 2.5 Å, and to H within 2.45, 2.2 and 2.25, and H to O within 1.3.", "film's_making": "The film is modelled by 8 cubic, periodic and stoichiometric cells of 168 atoms, with no surface and no hydrogen of their own. A learned potential cooled each from a melt, at 270 K/ps from 1,900 to 700 K, at no pressure. r²SCAN relaxed the cells to zero pressure, though a cube keeps a shear stress of about 1 GPa, and aged them: it put a vacancy (neutral, and +2) or a proton at each O, or a hydride beside each metal atom, relaxed, undid that and relaxed again, and kept any form that was over 0.04 eV lower with no O–O or metal–metal bond. A wider search can still find lower ones. A sputtered or ALD film isn't made so, and its structure may differ.", "known_errors": "Against PySCF's r²SCAN with all electrons in 11 small molecules, the gradients at In, Ga and Zn were on average 10 to 12% too small with the usual potentials, and 2 to 4% with semicore ones, which free the next s and p shells. With either they were about 4% too small at O, and 3% too large at H. In four cells of amorphous InGaZnO₄, semicore potentials raised In's by 10%, Ga's by 9% and Zn's by 4%. No value here is corrected for that. In five defects' cells with the usual potentials, a cutoff of 600 eV or four k-points moved an element's in r²SCAN by under 1% on average. No larger cell was tried, and no second code has repeated a film.", "lab_check": "Against seven measured couplings of Zn, Ga and O in crystalline oxides and hydroxides, r²SCAN's median miss was 20%, which misses our bar of 15%, LAK's 20% and HSE06's 18%. r²SCAN's were 20 to 26% too small at three Ga, 43% at the one Zn, and up to 17% too large at three O. With semicore potentials, which we tried afterwards, its median miss was 18%. We found none at In or H, or in a film.", "series": "Quadrupole couplings: added H atoms in amorphous InGaZnO₄ (cooled at 270 K/ps)", "cell": {"name": "cell 1, site 146", "atoms_with_no_defect": "In24 Ga24 Zn24 O96", "side_Å": 13.06, "film's_density_g/cm³": 5.75}, "charge": "+1", "hydrogen_is": "a hydroxyl", "atoms_within_4_Å_of_the_defect_or_described_below,_by_their_numbers_in_this_cell,_xyz_in_Å": "H 168: 0.00 0.00 0.00; O 157: 0.18 0.87 -0.41; O 155: -0.60 -1.88 0.75; Zn 62: 2.18 0.96 0.01; Ga 38: -1.14 0.85 -1.91; O 146: 2.24 -1.10 -0.09; Zn 63: -1.16 2.24 0.44; O 92: -1.01 -0.87 -2.30; O 73: -1.44 1.31 2.08; Zn 54: 1.05 -2.71 -0.13; O 148: 2.06 0.93 2.03; O 125: -2.47 1.64 -0.98; Zn 59: -2.76 -0.16 1.52; Zn 53: 0.32 1.02 2.97; In 0: -1.81 -2.54 -0.90; In 4: 2.18 -1.24 2.09; O 143: -3.21 -1.14 -0.13; O 151: 0.37 -1.03 3.25; Ga 43: -1.03 -2.09 2.55; O 153: -0.45 2.05 -3.07; O 111: 0.18 -3.61 -1.55", "nuclei": [{"nucleus": "²H of atom 168", "is": "a hydroxyl's H", "neighbours_(and_how_many_O_each_metal_has)": "nearest O at 0.983 and 2.11 Å; its O has Ga at 2.00 Å (4 O), Zn at 2.04 Å (4 O), Zn at 2.10 Å (4 O)", "C_Q_MHz": {"r²SCAN": 0.245, "LAK": 0.244, "HSE06": 0.246}, "η": {"r²SCAN": 0.08, "LAK": 0.09, "HSE06": 0.08}}, {"nucleus": "¹⁷O of atom 157", "is": "a hydroxyl's O", "neighbours_(and_how_many_O_each_metal_has)": "Ga at 2.00 Å (4 O), Zn at 2.04 Å (4 O), Zn at 2.10 Å (4 O); H at 0.983 Å", "from_the_defect_Å": 0.98, "in_the_perfect_film": "Ga at 1.85 Å (4 O), Zn at 1.91 Å (4 O), Zn at 1.97 Å (4 O)", "moved_from_there_Å": 0.53, "in_the_perfect_film_in_r²SCAN": {"C_Q_MHz": 5.31, "η": 0.96}, "C_Q_MHz": {"r²SCAN": -5.48, "LAK": -5.81, "HSE06": -5.48}, "η": {"r²SCAN": 0.89, "LAK": 0.8, "HSE06": 0.91}}, {"nucleus": "⁶⁷Zn of atom 63", "is": "the most changed metal within 4 Å", "neighbours": "O at 1.89, 1.90, 2.02 and 2.10 Å; nearest metal Ga at 2.73 Å", "from_the_defect_Å": 2.56, "in_the_perfect_film": "O at 1.93, 1.93, 1.97 and 2.07 Å; nearest metal Ga at 2.60 Å", "moved_from_there_Å": 0.24, "in_the_perfect_film_in_r²SCAN": {"C_Q_MHz": 20.9, "η": 0.56}, "C_Q_MHz": {"r²SCAN": -25.3, "LAK": -25.6, "HSE06": -26.5}, "η": {"r²SCAN": 0.78, "LAK": 0.78, "HSE06": 0.76}}], "other_atoms_within_4_Å": {"columns": "the atom (and its neighbours), its distance from the defect in Å, C_Q in MHz in the perfect film in r²SCAN, the same here in r²SCAN, LAK and HSE06, and η here in r²SCAN", "rows": ["O 155 (InGaZn) 2.11 -4.29 -3.84 -3.66 -4.01 0.25", "Zn 62 (4 O) 2.38 -20.0 -20.4 -20.6 -21.3 0.55", "Ga 38 (4 O) 2.38 -15.0 33.6 33.9 34.9 0.47", "O 146 (InGaZn2) 2.49 2.65 2.54 2.38 2.59 0.42", "O 92 (InGa2, was Ga2Zn) 2.66 4.86 4.94 4.55 5.14 0.46", "O 73 (InZn3) 2.85 -1.07 1.13 1.10 1.13 0.44", "Zn 54 (4 O) 2.91 -21.4 -24.1 -24.4 -25.3 0.24", "O 148 (InZn3) 3.04 -1.35 1.20 1.07 1.13 0.78", "O 125 (InGaZn) 3.12 -5.73 -5.35 -4.96 -5.64 0.84", "Zn 59 (4 O) 3.15 12.7 14.4 14.6 14.7 0.57", "Zn 53 (4 O) 3.15 17.7 17.8 18.3 18.5 0.77", "In 0 (6 O, was 5 O) 3.25 205 157 155 164 0.86", "In 4 (5 O) 3.26 -172 -149 -148 -159 0.78", "O 143 (InGaZn) 3.41 4.95 4.60 4.26 4.79 0.44", "O 151 (InGaZn2) 3.43 -2.25 -2.01 -1.94 -2.11 0.64", "Ga 43 (4 O) 3.45 13.8 16.2 16.1 16.7 0.31", "O 153 (InGaZn2, was InGaZn) 3.72 4.25 -2.12 -1.83 -2.29 0.85", "O 111 (In2Zn2) 3.94 3.26 3.22 3.03 3.33 0.84"]}, "run_times": ["r²SCAN ground state, with core levels and field gradients, in VASP, 2 runs (168 to 169 atoms): 793 to 885 s each on 16 vCPUs (AMD EPYC).", "LAK ground state, with core levels and field gradients, in VASP (169 atoms): 670 s on 16 vCPUs (AMD EPYC).", "HSE06 ground state, with core levels and field gradients, in VASP (169 atoms): 2,264 s on 16 vCPUs (Intel Xeon)."]}